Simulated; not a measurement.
{"formula": "C24H24FeN6O2Se2", "space_group": "P-1", "property": "refractive index and optical absorption", "method": {"name": "r²SCAN+rVV10 by independent particles, moved to HSE06's gap, without excitons, local fields, phonons or spin–orbit coupling", "program": "dft", "known_error": "We have no test on magnets, and in our tests on 54 other crystals with direct gaps over 1.2 eV, it missed the refractive index measured below the gap by 3% on average."}, "notes": ["The onsets share the error of HSE06's gap. In our tests on 44 magnetic insulators of 3d metals, HSE06 missed the measured gap, mostly an edge of absorption, by 0.7 eV on average, and was usually too wide.", "Coordinates of k are in the reciprocal axes of the conventional cell.", "The remaining notes are on the crystal's structure and ground state.", "Without a U, the gap in r²SCAN+rVV10 of a compound with moments on an open d shell can be several times too narrow.", "r²SCAN+rVV10 can choose the wrong magnetic order, or give one to a crystal that really has none."], "caution": "Some of these results are doubtful; see the notes after them.", "structure": {"cell": {"a": 8.467, "b": 8.696, "c": 9.03, "alpha": 93.65, "beta": 111.52, "gamma": 97.17}, "sites": [["N", "2i", 0.0594, 0.7511, 0.3842], ["N", "2i", 0.1591, 0.8346, 0.056], ["N", "2i", 0.1858, 0.1582, 0.2145], ["H", "2i", 0.0297, 0.3254, 0.1868], ["H", "2i", 0.0529, 0.1471, 0.7592], ["H", "2i", 0.0509, 0.5738, 0.2191], ["H", "2i", 0.0834, 0.9205, 0.5663], ["H", "2i", 0.2586, 0.7814, 0.7845], ["H", "2i", 0.3337, 0.1359, 0.7814], ["H", "2i", 0.3296, 0.5258, 0.7157], ["H", "2i", 0.3392, 0.2446, 0.9569], ["H", "2i", 0.36, 0.0048, 0.2621], ["H", "2i", 0.365, 0.0452, 0.9593], ["H", "2i", 0.4756, 0.3901, 0.6254], ["H", "2i", 0.4479, 0.8514, 0.4718], ["Fe", "1a", 0, 0, 0], ["C", "2i", 0.0994, 0.6142, 0.3461], ["C", "2i", 0.1178, 0.8092, 0.5387], ["C", "2i", 0.1467, 0.2905, 0.2657], ["C", "2i", 0.1985, 0.5272, 0.4601], ["C", "2i", 0.216, 0.7317, 0.6606], ["C", "2i", 0.2231, 0.7219, 0.0566], ["C", "2i", 0.2454, 0.38, 0.4124], ["C", "2i", 0.2556, 0.5889, 0.621], ["C", "2i", 0.2982, 0.1299, 0.8862], ["C", "2i", 0.3305, 0.1105, 0.3089], ["C", "2i", 0.3926, 0.326, 0.5103], ["C", "2i", 0.4355, 0.1903, 0.4569], ["O", "2i", 0.1185, 0.0791, 0.8388], ["Se", "2i", 0.3145, 0.5509, 0.0493]], "relaxed_in": "r²SCAN+rVV10", "starting_structure": "a measured one from the Crystallography Open Database"}, "values": {"refractive_index_at_long_wavelengths": 1.81, "electronic_permittivity": 3.27, "refractive_index_at_589_nm": 1.88, "refractive_index_at_589_nm_by_polarisation": {"at 40° from a": 1.57, "at 44° from c": 1.89, "at 26° from b": 2.13}, "birefringence_at_long_wavelengths": 0.496, "birefringence_at_589_nm": 0.561, "abbe_number": null, "onset_of_direct_absorption_at_1_per_μm_eV": 2.46, "onset_above_band_gap_eV": 0.1, "onset_of_direct_absorption_at_10_per_μm_eV": 4.49, "direct_absorption_at_589_nm_per_μm": 0, "efficiency_of_an_ideal_solar_cell_0.5_μm_thick_by_direct_absorption_percent": 10.4}, "ground_state": {"method": "r²SCAN+rVV10", "program": "dft", "energy_above_hull_meV_per_atom": 230, "magnetic_order": "ferromagnetic", "kind_of_order_is_decided_in_this_method": false}, "notes_on_the_results": {"notes": ["Every transition is moved up by 1.61 eV, which makes the least direct gap 2.41 eV, as in HSE06. The band gap in HSE06 is 2.36 eV, and without phonons nothing is absorbed between the two.", "The transition across r²SCAN+rVV10's least direct gap, at the zone-boundary point k = (−0.5, 0.5, 0.5), is forbidden or nearly so: its Kane energy 2|p|²/m is under 0.01 eV. The first transition at that point whose mean Kane energy is 1 eV or more lies 2.60 eV higher.", "Some polarisation reaches 1 per μm at 2.42 eV, but from 3.69 to 4.13 eV none does, and only at 4.46 eV do they all. The first polarisation lies at 44° from c and the last at 39° from a, 56° apart. In between, the strongest absorption falls back to 0.00 per μm, at 3.87 eV.", "Up to 9 eV, the mean ε₂, smoothed by 0.1 eV, has 6 peaks, of which the lowest in energy and the most prominent are 0.36 at 2.6 eV, 3.2 at 5.2 eV, 3.1 at 5.8 eV and 4.4 at 6.8 eV.", "The mean index rises by 0.0823 from 656 to 486 nm, for an Abbe number of 10.7, which doesn't count, since the crystal absorbs at or near those wavelengths.", "Sunlight (AM1.5G) offers 8.1 mA/cm² above the band gap of 2.36 eV, of which a film 500 nm thick on a mirror, with no reflection at its front, absorbs 5.5. With only the radiative loss of a perfect absorber with that gap, a film's efficiency would be 10.4%. That is as uncertain as the absorption near the edge.", "The shift exceeds the gap that it corrects, so the strength of the absorption near the edge is uncertain. Where that absorption is strong, the index is uncertain too, even at long wavelengths. In a magnet one shift for all transitions is crude, and those within an ion's own shell, which colour many such crystals, are missing.", "A weaker band lies below the main absorption, and the onset at 1 per μm may be either's.", "The remaining notes are on the crystal's structure and ground state.", "Its volume ends 5% smaller than in the measured structure from which it began. The calculation leaves out thermal and zero-point expansion.", "The magnetic order is undecided, since the lowest states are too close to rank with confidence. The spins lie 8.5 Å or more apart and hardly couple, so they would be paramagnetic at all but the lowest temperatures."]}, "run_times": {"this_property": ["HSE06 single point with band energies (59 atoms, 18 k-points, bands at 7 k-points, spin-polarised): 3.2 min on 32 vCPUs (Intel Xeon).", "r²SCAN+rVV10 single point with independent-particle optics (59 atoms, 72 k-points, 258 bands, k·p interpolation between the k-points, spin-polarised): 5.1 min on 16 vCPUs (Intel Xeon).", "r²SCAN+rVV10 single point with independent-particle optics (59 atoms, 72 k-points, 1 k-point for the optics, 76 empty bands, spin-polarised): 6.9 min on 16 vCPUs (Intel Xeon).", "Together these used 4.9 vCPU-hours."]}}